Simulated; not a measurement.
{"formula": "CuV2O6", "space_group": "P-1", "property": "band gap and magnetic moments under pressure", "method": {"name": "r²SCAN, from cells of slightly less and more volume with the shape and atoms relaxed, at 0 K", "program": "dft", "known_error": "In our tests of r²SCAN on nine mostly stiff crystals without moments, the gap's dE/d ln V was on average 1.0 eV from the measured one and its dE/dP 7 meV per GPa, though a soft crystal's error per GPa can be many times that, and those tests say nothing of a magnet's slopes."}, "notes": ["The remaining notes are on the crystal's structure and ground state.", "r²SCAN can choose the wrong magnetic order, or give one to a crystal that really has none."], "caution": "Some of these results are doubtful; see the notes after them.", "values": {"gap_slope_with_pressure_meV_per_GPa": null, "gap_slope_with_log_volume_eV": null, "least_direct_gap_slope_with_log_volume_eV": 1.23, "log_moment_slope_with_log_volume": 0.09, "hydrostatic_bulk_modulus_GPa": 14.1}, "structure": {"cell": {"a": 3.592, "b": 4.904, "c": 6.681, "alpha": 77.6, "beta": 86.51, "gamma": 73.87}, "sites": [["Cu", "1a", 0, 0, 0], ["V", "2i", 0.2122, 0.548, 0.681], ["O", "2i", 0.081, 0.8651, 0.752], ["O", "2i", 0.2856, 0.2825, 0.8877], ["O", "2i", 0.2733, 0.4688, 0.3986]], "relaxed_in": "r²SCAN", "starting_structure": "a calculated one from the Materials Project"}, "ground_state": {"method": "r²SCAN", "program": "dft", "energy_above_hull_meV_per_atom": 0, "band_gap_eV": 1.35, "magnetic_order": "ferromagnetic", "kind_of_order_is_decided_in_this_method": false}, "notes_on_the_results": {"notes": ["With 2% less and more volume (steps of 0.02 in ln V), and the shape and atoms relaxed, in the same magnetic order, the pressure changes by +0.22 and −0.34 GPa, which is a bulk modulus of 14.1 GPa. Each 1% of volume changes a by 0.12%, b by 0.35% and c by 0.17%, and the angles too.", "The r²SCAN gap changes by −30 meV when squeezed and by +11 meV when stretched. Those make no single slope, as the bottom of the conduction bands moves to another k-point when stretched. The squeezed side alone gives a dE/d ln V of 1.50 eV and the stretched side 0.54, and neither counts as a result.", "The least direct gap changes by −26 meV when squeezed and by +23 meV when stretched, so its dE/d ln V is 1.23 eV and its dE/dP is −87.0 meV per GPa.", "The integral of the spin density's size, which is 0.12 μB per atom, changes by −0.17% when squeezed and by +0.18% when stretched, so d ln m/d ln V is 0.09. The net moment doesn't change.", "The remaining notes are on the crystal's structure and ground state.", "The magnetic order is undecided, since the lowest states are too close to rank with confidence.", "The gap depends on the order: in r²SCAN and on the same k-points, another state, with opposed spins and no net moment, has a gap that is 0.07 eV wider.", "Without a U, the gap in r²SCAN of a compound with moments on an open d shell can be several times too narrow."]}, "run_times": {"this_property": ["r²SCAN relaxation in a fixed cell, 11 runs (9 atoms, 378 k-points, spin-polarised): from 27 s (1 step) to 2.7 min (7 steps) on 16 vCPUs, summing to 14 min.", "r²SCAN single point with band energies, 3 runs (9 atoms, 378 k-points, spin-polarised): from 19 s (bands at 115 k-points) to 51 s (bands at 133 k-points) on 16 vCPUs (AMD EPYC), summing to 90 s.", "Together these used 4.1 vCPU-hours."]}}